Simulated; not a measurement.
{"fragment": "Co(CH2CHCH2)", "formula": "CoC3H5", "face": "CoSi₂(110)", "about": "Part of a network of reactions for the thermal atomic layer deposition of CoSi2 on itself. The slab was cut from the crystal at rev-vdW-DF2's lattice (a = 5.349 Å), and is 7.6 Å thick, with its lowest 60% of atoms held and Co and Si outermost. In rev-vdW-DF2 its surface energy is 16% above that of the lowest face that was tried, (111), at chemical potentials midway between those of the film's equilibria with its two neighbouring solids. In rev-vdW-DF2's tests of this slab with Cl, CO and an adatom, a finer k-mesh than the energies' moved an energy of adsorption by up to 0.03 eV (1.8%), a wider cell (where the site was the same) by 0.02 eV (1.3%), and more held layers by 0.03 eV (1.8%), where the percentages are of those energies' mean size.", "method": "Plane-wave PAW DFT. rev-vdW-DF2 made the structures and vibrations, from starts that learned potentials proposed, and r²SCAN+rVV10, optB88-vdW and RPBE are single points on those structures. optB88-vdW is close kin to rev-vdW-DF2, so their agreement shows little, and RPBE has no dispersion, so it binds large fragments too weakly. A star marks what is adsorbed. Each fragment is alone in its cell on a clean face, where a film that grows is crowded and rough. Energies are electronic, with no zero-point energy unless they say so. The slab is Co30Si60, with its lowest 54 atoms held, in a cell of 1.21 nm² by 22.5 Å, with a dipole correction. Its k-mesh is 2×2 shifted for structures and 3×3 shifted for energies, which are extrapolated from a Gaussian smearing of 0.2 eV. Each energy had a search for lower electronic states. rev-vdW-DF2's also tested for a magnet, and the other methods have spin only where it found one. Free molecules and solids were relaxed in rev-vdW-DF2 too, in cells and meshes of their own, and each method has one cutoff for them and the slab. Atoms count as bonded within 1.22 times the sum of their covalent radii plus 0.1 Å, and hollows of different stacking aren't told apart. Wavenumbers are with the slab held still, so by the reduced mass the stretch of a bond to one of its atoms is too low, by up to about half where that atom is much the lighter.", "search": "The learned potential PET-MAD relaxed 112 starts, which were made by docking it at random sites. It then tried 64 changes to the lowest. Another learned potential relaxed 144 more starts. DFT relaxed 5 of the proposed structures.", "known_errors": ["Against 9 binding energies of H, O and small molecules on Ru, Rh and Ir, derived from measurements, the mean absolute error was 0.33 eV (29% of the mean size) in rev-vdW-DF2, 0.49 (43%) in r²SCAN+rVV10, 0.33 (29%) in optB88-vdW and 0.29 (25%) in RPBE. In rev-vdW-DF2, all of them were too strong. RPBE's error is mostly that of NH₃ and two alkanes, which it binds too weakly or not at all. In rev-vdW-DF2, 7 differences between them of over 0.2 eV (0.61 on average) were 25% off, and 100% had the right sign. So rev-vdW-DF2 missed our pass mark (0.2 eV and 25%, with differences under 50% off and 85% right in sign). Trends between faces are barely tested. No measured case had a halogen, a precursor or a large ligand, or was on Mo or a compound.", "In all 26 whole reactions that were checked against tabulated enthalpies (of metal halides, carbonyls and RuO₄), all four methods put the way from the gaseous precursor to the film too far uphill, by a mean 1.6 to 1.9 eV a molecule (47% to 57% of the mean size). Their spread doesn't show this error, and how it's shared among the steps is unknown.", "A random 75 early fragments were searched again, about three times as hard and from another seed. In rev-vdW-DF2 that found a state over 0.1 eV lower (3% of a mean formation energy) in 6 of them, by at most 0.8 eV. The larger ones among them had had about 50 to 65 starts on PET-MAD, where later ones have 112."], "first_starts_that_became_something_else_on_PET-MAD": {"CoH(CH2CHCH)*": 1, "Co* + CH2CHCH2*": 1}, "formation_energy_eV": {"reaction": "Co(solid) + 3 CH4(g) → Co(CH2CHCH2)* + 3.5 H2(g)", "rev-vdW-DF2": 1.39, "r²SCAN+rVV10": 1.73, "optB88-vdW": 1.47, "RPBE": 2.39, "range": "1.00 eV, 57% of their mean size (0.34 eV without RPBE)", "signs": "agree"}, "in_rev-vdW-DF2": {"bonded": "Co to 4 Co and 6 Si; C to 1 Si", "bonds_to_the_slab_Å": {"Co1–Si(s)": [2.33, 2.36, 2.51, 2.53, 2.57, 2.66], "Co1–Co(s)": [2.65, 2.69, 2.7, 2.78], "C7–Si(s)": [1.94]}, "own_bonds_Å": {"Co1–C2": 2.11, "C2–H3": 1.09, "C2–H4": 1.09, "Co1–C5": 2.18, "C2–C5": 1.4, "C5–H6": 1.09, "C5–C7": 1.5, "C7–H8": 1.1, "C7–H9": 1.1}, "bader_charge_e": -0.67, "bader_charges_e": {"Co1": 0.01, "C2": -0.13, "H3": 0.03, "H4": 0.04, "C5": -0.12, "H6": 0.04, "C7": -0.59, "H8": 0.03, "H9": 0.03}, "work_function_eV": {"clean": 5.09, "with_it": 4.61}, "d_band_centre_of_the_bonded_atoms_when_clean_eV": -1.32, "largest_move_of_a_slab_atom_Å": 0.32, "poses_and_their_eV_above_it_on_the_structures_mesh": [["Co to 4 Co and 6 Si; C to 1 Si", 0.0], ["Co to 3 Co and 6 Si; C to 1 Si", 0.04], ["Co to 4 Co and 6 Si; C to 1 Co (×2)", 0.06], ["Co to 4 Co and 6 Si; C to 1 Si (×2)", 0.12]], "structure_Å": "Co1 0.00 0.00 0.17; C2 -0.53 0.06 2.21; H3 -1.58 -0.20 2.38; H4 -0.21 1.01 2.64; C5 0.40 -0.99 2.08; H6 1.43 -0.79 2.40; C7 -0.02 -2.42 1.94; H8 -0.84 -2.69 2.64; H9 0.81 -3.12 2.10; Co(s) -0.55 1.61 -1.86; Co(s) 0.63 -1.91 -1.74; Si(s) 1.35 0.32 -1.94; Si(s) -1.24 -0.59 -1.92; Co(s) -2.47 -1.04 -0.09; Co(s) 2.58 0.76 -0.05; Si(s) -2.00 1.23 -0.07; Si(s) -0.69 -2.57 0.13; Si(s) 0.77 2.19 -0.02; Si(s) 2.11 -1.44 -0.12"}, "run_times": ["a search for a fragment's poses with the learned potential PET-MAD (99 atoms): 1,395 s on 16 vCPUs (Intel Xeon).", "relaxations with a learned potential, and not DFT (99 atoms): 30 s on one shared H100.", "rev-vdW-DF2 relaxation of a slab, 6 runs (90 to 99 atoms): 25 to 264 s each on 16 vCPUs (AMD EPYC, Intel Xeon).", "rev-vdW-DF2 single point on a slab, with a search for lower electronic states, 4 runs (90 to 99 atoms): 28 to 492 s each on 16 vCPUs (AMD EPYC, Intel Xeon).", "r²SCAN+rVV10 single point on a slab, with a search for lower electronic states, 2 runs (90 to 99 atoms): 129 to 234 s each on 16 vCPUs (AMD EPYC, Intel Xeon).", "optB88-vdW single point on a slab, with a search for lower electronic states, 2 runs (90 to 99 atoms): 46 s each on 16 vCPUs (AMD EPYC, Intel Xeon).", "RPBE single point on a slab, with a search for lower electronic states, 2 runs (90 to 99 atoms): 50 to 129 s each on 16 vCPUs (Intel Xeon).", "rev-vdW-DF2 force constants of an adsorbate by finite differences in the DFT code, 2 runs (99 atoms): 1,465 to 2,450 s each on 16 vCPUs (Intel Xeon)."]}